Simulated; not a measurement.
{"formula": "C5H7Cl4N2Sb", "space_group": "P2_1/c", "property": "orbital make-up of the electronic states", "method": {"name": "r²SCAN+rVV10, with Löwdin's projections of the states", "program": "our DFT code", "known_error": "In our tests on 61 crystals, our DFT code and VASP agreed within 0.05 eV on a centre and 1 point on a share nine times in ten, but another choice of orbitals often changes a share by 10 to 60% of itself, and typically moves a centre by 0.1 eV, or by 0.3 for an early metal's d and 0.7 for a metal's p."}, "notes": ["Our DFT code projects the states on free atoms' orbitals, made orthogonal by Löwdin's method, and our own script averages over energy, so counts and shares are approximate.", "A shell's centre is the mean energy of the middle 80% of its filled states, over all its element's atoms, and its marks are the means around their 10% and 90% points. Its count includes its share of the bonds, so a formally empty shell has one too.", "Energies are from the valence-band top, and states are counted down to −12 eV, or −17 for Sb 5s. A shell may have gaps between its marks, so its centre is a mean and needn't be a level. Weight in a distant band can pull a mark far out, and the centre too.", "The shares of the highest filled and the lowest empty state are means over any states that are degenerate with them. Those within 0.3 eV can differ, since a flatter band nearby can outweigh that state.", "The rest of the states lies in shells that aren't named, such as most elements' outer s, or in no orbital, as between the atoms.", "These states are calculated without spin–orbit coupling, which would split Sb 5p.", "The remaining notes are on the crystal's structure and ground state.", "In a crystal of molecules, the gap in r²SCAN+rVV10 was typically 35 to 45% narrower than by G₀W₀ in our tests.", "With spin–orbit coupling a gap in r²SCAN+rVV10 is usually too narrow, so it needn't be nearer the real one than the gap without."], "caution": "Some of these results are doubtful; see the notes after them.", "values": {"filled_shells": {"Sb 5s": {"electrons_per_atom": 1.9, "centre_eV": -7.1, "lower_mark_eV": -12.9, "upper_mark_eV": -0.3}, "Sb 5p": {"electrons_per_atom": 1.7, "centre_eV": -3.51, "lower_mark_eV": -4.1, "upper_mark_eV": -1.6}, "C 2p": {"electrons_per_atom": 2.8, "centre_eV": -5.14, "lower_mark_eV": -9.9, "upper_mark_eV": -1.1}, "N 2p": {"electrons_per_atom": 3.8, "centre_eV": -5.99, "lower_mark_eV": -10.5, "upper_mark_eV": -0.5}, "H 1s": {"electrons_per_atom": 0.6, "centre_eV": -6.59, "lower_mark_eV": -10.4, "upper_mark_eV": -3.8}, "Cl 3p": {"electrons_per_atom": 5.5, "centre_eV": -2.01, "lower_mark_eV": -3.9, "upper_mark_eV": -0.9}}, "shares_within_0.3_eV_of_the_valence_band_top_percent": {"N 2p": 38, "Cl 3p": 27, "C 2p": 25, "Sb 5s": 6, "Sb 5p": 3, "the rest": 1}, "shares_within_0.3_eV_of_the_conduction_band_bottom_percent": {"C 2p": 42, "Sb 5p": 24, "N 2p": 17, "Cl 3p": 9, "the rest": 8}, "shares_of_the_highest_filled_state_percent": {"N 2p": 51, "C 2p": 35, "Cl 3p": 10, "Sb 5s": 2, "Sb 5p": 1, "the rest": 1}, "shares_of_the_lowest_empty_state_percent": {"Sb 5p": 48, "C 2p": 20, "Cl 3p": 16, "N 2p": 5, "the rest": 10}}, "structure": {"cell": {"a": 7.853, "b": 12.382, "c": 10.874, "beta": 93.84}, "sites": [["Sb", "4e", 0.2461, 0.0687, 0.4869], ["C", "4e", 0.1873, 0.6122, 0.5765], ["C", "4e", 0.1978, 0.4995, 0.5552], ["C", "4e", 0.2705, 0.6815, 0.4961], ["C", "4e", 0.2812, 0.0378, 0.9575], ["C", "4e", 0.3532, 0.6392, 0.401], ["N", "4e", 0.1019, 0.6514, 0.6685], ["N", "4e", 0.3573, 0.5314, 0.3825], ["H", "4e", 0.0435, 0.6013, 0.7258], ["H", "4e", 0.086, 0.7319, 0.6788], ["H", "4e", 0.1388, 0.0573, 0.1149], ["H", "4e", 0.2691, 0.7319, 0.0093], ["H", "4e", 0.2907, 0.1228, 0.9356], ["H", "4e", 0.4189, 0.6887, 0.3374], ["H", "4e", 0.4156, 0.5013, 0.3085], ["Cl", "4e", 0.0354, 0.5693, 0.17], ["Cl", "4e", 0.115, 0.2149, 0.5901], ["Cl", "4e", 0.3783, 0.189, 0.3484], ["Cl", "4e", 0.4911, 0.5917, 0.8528]], "relaxed_in": "r²SCAN+rVV10", "starting_structure": "a measured one from the Crystallography Open Database"}, "ground_state": {"method": "r²SCAN+rVV10", "program": "our DFT code", "energy_above_hull_meV_per_atom": 129, "magnetic_order": "none"}, "notes_on_the_results": {"notes": ["What a shell has below the lowest energy that is counted, as in the 2s bands of N, O and F, is left out, so its count can be short. That limit may run through a band here, so the marks and centres of N 2p and H 1s may depend on it.", "The remaining notes are on the crystal's structure and ground state.", "The ground state's band edges weren't searched for again with spin–orbit coupling, so its gap with that may be too wide."]}, "run_times": {"this_property": ["Our DFT code, r²SCAN+rVV10 single point with density of states (76 atoms, 36 k-points, 175-point k-mesh for the density of states): 4.8 min on 16 vCPUs (Intel Xeon)."]}}